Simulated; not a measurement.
{"formula": "Sr2ZnTeS5", "space_group": "Cmc2_1", "property": "band gap under pressure", "method": {"name": "r²SCAN, from cells of slightly less and more volume with the shape and atoms relaxed, at 0 K", "program": "dft", "known_error": "In our tests of r²SCAN on nine mostly stiff crystals without moments, the gap's dE/d ln V was on average 1.0 eV from the measured one and its dE/dP 7 meV per GPa, though a soft crystal's error per GPa can be many times that."}, "notes": ["The slopes leave out spin–orbit coupling, which can change them."], "caution": "Some of these results are doubtful; see the notes after them.", "structure": {"cell": {"a": 3.979, "b": 17.471, "c": 12.392}, "sites": [["Sr", "4a", 0, 0.097, 0], ["Sr", "4a", 0, 0.1228, 0.3706], ["Zn", "4a", 0, 0.4418, 0.227], ["Te", "4a", 0, 0.2192, 0.6524], ["S", "4a", 0, 0.056, 0.6275], ["S", "4a", 0, 0.2717, 1.0027], ["S", "4a", 0, 0.3004, 0.2953], ["S", "4a", 0, 0.3601, 0.6782], ["S", "4a", 0, 0.499, 0.3913]], "relaxed_in": "r²SCAN", "starting_structure": "a calculated one from the Alexandria database"}, "values": {"gap_slope_with_pressure_meV_per_GPa": 5.0, "gap_slope_with_log_volume_eV": -0.2, "least_direct_gap_slope_with_log_volume_eV": 1.18, "hydrostatic_bulk_modulus_GPa": 39.7}, "ground_state": {"method": "r²SCAN", "program": "dft", "energy_above_hull_meV_per_atom": 52, "band_gap_eV": 0.75, "band_gap_with_spin_orbit_eV": 0.69, "magnetic_order": "none"}, "notes_on_the_results": {"notes": ["With 2% less and more volume (steps of 0.02 in ln V), and the shape and atoms relaxed, the pressure changes by +0.85 and −0.74 GPa, which is a bulk modulus of 39.7 GPa. Each 1% of volume changes a by 0.20%, b by 0.16% and c by 0.64%.", "The r²SCAN gap changes by +6 meV when squeezed and by −2 meV when stretched, so dE/d ln V is −0.20 eV and dE/dP is 5.0 meV per GPa. The two sides differ, so that slope is rough.", "The least direct gap changes by −22 meV when squeezed and by +25 meV when stretched, so its dE/d ln V is 1.18 eV and its dE/dP is −29.8 meV per GPa.", "Its elastic constants didn't settle whether the structure is mechanically stable, and these results are for it with its symmetry kept.", "A slope of under 1 eV in the volume is within the method's error, so even its sign is unsure.", "The remaining notes are on the crystal's structure and ground state.", "Without spin–orbit coupling, a narrow gap in r²SCAN of a compound of Sb, Te, Hg or Tl can be too wide as well as too narrow."]}, "run_times": {"this_property": ["r²SCAN relaxation in a fixed cell, 8 runs (18 atoms, 120 k-points): from 16 s (4 steps) to 49 s (8 steps) on 16 vCPUs (AMD EPYC), summing to 4.4 min.", "r²SCAN single point with band energies, 3 runs (18 atoms, 81 k-points, bands at 56 k-points): 18 to 21 s each on 16 vCPUs (AMD EPYC), summing to 58 s.", "Together these used 85 vCPU-minutes."]}}